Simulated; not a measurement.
{"fragment": "CH", "formula": "CH", "covered_by": "F*, 6 in the cell, or 4.8 a nm²", "face": "tetragonal WSi₂(112)", "about": "Part of a network of reactions for the thermal atomic layer deposition of WSi2 on itself. The slab was cut from the crystal at rev-vdW-DF2's lattice (a = 3.226, c = 7.858 Å), and is 8.4 Å thick, with its lowest 57% of atoms held and Si outermost. In rev-vdW-DF2 it had the lowest surface energy of 19 endings of 9 low-index faces that aren't polar, each in its smallest cell, at chemical potentials midway between those of the film's equilibria with its two neighbouring solids. In rev-vdW-DF2's tests of this slab with Cl, CO and an adatom, a finer k-mesh than the energies' moved an energy of adsorption by up to 0.005 eV (0.3%), a wider cell (where the site was the same) by 0.04 eV (2.4%), and more held layers by 0.09 eV (5.5%), where the percentages are of those energies' mean size. Its outer atoms shift off their symmetric places, in patterns that lie within 0.02 eV a cell of one another. The film is taken to be this form of the crystal, though it may grow in another, or be amorphous.", "method": "Plane-wave PAW DFT in our DFT code. rev-vdW-DF2 made the structures and vibrations, from starts that learned potentials proposed, and r²SCAN+rVV10, optB88-vdW and RPBE are single points on those structures. optB88-vdW is close kin to rev-vdW-DF2, so their agreement shows little. RPBE has no dispersion, so it binds large fragments too weakly, to the slab and to each other. A star marks what is adsorbed. Energies are electronic, with no zero-point energy unless they say so. PET-MAD ran with D3 dispersion. The slab is W24Si60, with its lowest 48 atoms held, in a cell of 1.24 nm² by 22.5 Å, with a dipole correction. Its k-mesh is 2×2 shifted for structures and 3×3 for energies, which are extrapolated from a Gaussian smearing of 0.2 eV. Each energy had a search for lower electronic states. rev-vdW-DF2's also tested for a magnet, and the other methods have spin only where it found one. In a bond or a structure the slab's atoms are marked (s) and the layer's (l), and z is from the slab's highest atom under the layer alone. Atoms count as bonded within 1.22 times the sum of their covalent radii plus 0.1 Å, and hollows of different stacking aren't told apart. Wavenumbers are with the slab held still, so by the reduced mass the stretch of a bond to one of its atoms is too low, by up to about half where that atom is much the lighter. The layer is held still too, so the stretch of a heavy atom's bond to one of its light atoms can be several times too low. The layer's copies are spectators, and whatever the equation names is added to them. Every structure has that same count, which stay whole on the slab but are arranged anew, and its energy is taken against the layer alone, as its own search arranged it, which needn't be the lowest way. What is added can squeeze the spectators into the rest of a small cell, which can cost more than on a wide face at this coverage. Only a metal atom that is added, bare or in a complex, may bond to spectators, and not if one of its ligands is their like. Any other bond to one counts as another species, and so as another step. Whether such a layer would form, or last at a process's temperature, isn't tested here.", "the_layer_alone_in_rev-vdW-DF2": {"copies_by_their_bonds": {"F to 1 Si": 6}}, "known_errors": ["Against 9 binding energies of H, O and small molecules on Ru, Rh and Ir, derived from measurements, the mean absolute error was 0.33 eV (29% of the mean size) in rev-vdW-DF2, 0.49 (43%) in r²SCAN+rVV10, 0.33 (29%) in optB88-vdW and 0.29 (25%) in RPBE. In rev-vdW-DF2, all of them were too strong. RPBE's error is mostly that of NH₃ and two alkanes, which it binds too weakly or not at all. In rev-vdW-DF2, 7 differences between them of over 0.2 eV (0.61 on average) were 25% off, and 100% had the right sign. So rev-vdW-DF2 missed our pass mark (0.2 eV and 25%, with differences under 50% off and 85% right in sign). Trends between faces are barely tested. No measured case had a halogen, a precursor or a large ligand, or was on Mo or a compound.", "That check is of clean faces. Among spectators only two values were checked, water's binding among O on Ru and CO's barrier to burning among O on Rh (with 0.44 of a layer, against the measured 0.5), and the mean absolute error was 0.18 eV (20% of the mean size) in rev-vdW-DF2, 0.33 (37%) in r²SCAN+rVV10, 0.18 (21%) in optB88-vdW and 0.27 (30%) in RPBE. These are too few for a pass.", "A lower arrangement may exist. A fragment that is no step's reactant has seldom had such a start.", "Of 161 random states and tops on covered faces, a search twice as long from another seed found one lower by over 0.1 eV for 29 (18%), by 1.12 eV at most, and only a higher one for 25. It found one for 1 of the 2 that had none.", "In 14 random cases with no spin in the narrower cells, VASP's r²SCAN+rVV10 gave the saddles' heights over their two ends within 0.008 eV of this program's on average (1.0% of their mean size), and 0.04 eV at worst."], "search": "The learned potential PET-MAD relaxed 62 starts, and then 32 changes to the lowest. Some were set aside, as a spectator rose out of contact with the slab (1 start); it bonded to a spectator (1 start). Another learned potential relaxed the lowest again. DFT relaxed 3 of the proposed structures.", "reaction": "CH4(g) → CH* + 1.5 H2(g)", "its_energy_eV": {"covered": {"rev-vdW-DF2": 0.83, "r²SCAN+rVV10": 0.91, "optB88-vdW": 0.76, "RPBE": 1.29, "range": "0.53 eV, 56% of their mean size (0.15 eV without RPBE)", "signs": "agree"}, "clean": {"rev-vdW-DF2": 0.76, "r²SCAN+rVV10": 0.81, "optB88-vdW": 0.75, "RPBE": 1.14}}, "rise_from_the_clean_face_eV": {"rev-vdW-DF2": 0.06, "r²SCAN+rVV10": 0.11, "optB88-vdW": 0.01, "RPBE": 0.15, "range": "0.14 eV, of values near zero (0.10 eV without RPBE)", "signs": "too near zero to tell"}, "in_rev-vdW-DF2": {"bonded": "C to 2 Si and 1 W", "bonded_on_the_clean_face": "C to 2 Si and 1 W", "bonds_to_the_slab_Å": {"C1–Si(s)": [1.81, 1.85], "C1–W(s)": [2.31]}, "own_bonds_Å": {"C1–H2": 1.1}, "bader_charge_e": -1.69, "bader_charges_e": {"C1": -1.79, "H2": 0.1}, "work_function_eV": {"the_layer_alone": 6.13, "with_it": 6.04}, "wavenumbers_cm-1": "346 555 714 740 906 3018", "to_the_nearest_spectators_Å": ["C1–F(l) 2.78", "H2–F(l) 3.14", "C1–F(l) 4.14"], "structure_Å": "C1 0.00 0.00 0.44; H2 -0.25 -0.36 1.45; W(s) -1.51 -0.08 -1.30; Si(s) 1.02 -1.08 -0.60; Si(s) 0.25 1.82 0.29; F(l) -0.17 2.47 1.71; F(l) -3.08 -1.71 1.63; F(l) 3.52 -1.82 1.62"}, "doubts": ["Some of these results are doubtful; see the notes after them."], "notes_on_the_results": {"doubts": ["CH* on the clean face moves distant atoms of the slab by up to 0.43 Å, so its energy may include a change of the face itself."]}, "run_times": ["a search for a fragment's layers with the learned potential PET-MAD (113 atoms): 4,293 s on 16 vCPUs (AMD EPYC).", "anneals by molecular dynamics, and relaxations with a learned potential, and not DFT (90 atoms): 94 s on one shared H100.", "relaxations with a learned potential, and not DFT, 2 runs (90 to 92 atoms): 1 s each on one shared H100.", "rev-vdW-DF2 relaxation of a slab in our DFT code, 6 runs (90 to 92 atoms): 49 to 113 s each on 16 vCPUs (AMD EPYC, Intel Xeon).", "rev-vdW-DF2 single point on a slab in our DFT code, with a search for lower electronic states, 4 runs (90 to 92 atoms): 34 to 413 s each on 16 vCPUs (AMD EPYC, Intel Xeon).", "a search for a fragment's poses with the learned potential PET-MAD (86 atoms): 126 s on 16 vCPUs (AMD EPYC).", "a search for a fragment's poses among spectators with the learned potential PET-MAD (92 atoms): 293 s on 16 vCPUs (AMD EPYC).", "r²SCAN+rVV10 single point on a slab in our DFT code, with a search for lower electronic states, 2 runs (90 to 92 atoms): 110 to 163 s each on 16 vCPUs (AMD EPYC).", "optB88-vdW single point on a slab in our DFT code, with a search for lower electronic states, 2 runs (90 to 92 atoms): 33 to 45 s each on 16 vCPUs (AMD EPYC).", "RPBE single point on a slab in our DFT code, with a search for lower electronic states, 2 runs (90 to 92 atoms): 35 to 36 s each on 16 vCPUs (AMD EPYC).", "rev-vdW-DF2 force constants of an adsorbate by finite differences in our DFT code (92 atoms): 208 s on 16 vCPUs (AMD EPYC)."]}